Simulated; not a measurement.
{"film": "hydrogenated amorphous silicon carbide (SiC:H) with 42% H", "guest": "Sn", "method": "Plane-wave PAW DFT in our DFT code, at Γ, in fixed periodic cells with one added atom of the guest. Many starts were proposed by a learned potential, and r²SCAN found every structure here, with a cutoff of 330 eV, coarse grids and a held total spin. Energies are single points at those structures, with a free spin and the program's search for lower electronic states, in r²SCAN, r²SCAN+rVV10 and PBEsol at 570 eV, and in HSE06 and DD-PBE0 at 510 eV. (The cutoffs are smooth, and the program's warnings quote their upper ends, 10% higher.) Another method may prefer another site, spin or path than r²SCAN's. DD-PBE0 is PBE0 with 1/ε∞ of exact exchange, here 0.24. A full shell with a wide gap was tested for a magnetic state only in r²SCAN. There is no spin–orbit coupling, and no thermal or zero-point term. A cell's highest filled and lowest empty Kohn–Sham levels are given where they lie at the guest, shifted for its images, which can put them outside the gap.", "cells": "The film is modelled by 5 periodic cells, with no surface, which were chosen from 12 for a low energy and a wide gap. Each was built from chosen groups, with no dangling bond, by Wooten, Winer and Weaire's bond switching on our own rough springs, at a chosen 1.95 g/cm³, so its chemistry is assumed, and a deposited film has more defects. The learned potential PET-MAD-S 1.6 then relaxed each, with or without a brief anneal, and kept whichever of 70 or more local disturbances lowered it, and r²SCAN+rVV10 relaxed it to zero stress. This record uses 3 of them.", "check_against_measurements": "We found no measured energy of solution or charge level to check these against. Ten ions' bonds in silica, two silicate glasses and As₂Se₃ were a mean of 3.7% from those in X-ray absorption, and mostly too long, which missed our mark of 3%. The measured ions have compensating charges nearby, which these lack, and six are in a glass of another composition.", "known_errors": "Cells scatter by a median 0.14 eV, and in 10 trials another seed's first search moved the stablest energy by a mean of 0.15 eV (each about 6% of a typical one), and at worst by 0.65 eV. In cells four times as large, 9 energies at charge +1 moved by a mean of 0.02 eV (about 1%), 16 at +2 by 0.10 eV (2%), and 10 at higher charges by 0.25 eV (5%), and at worst by 0.53 eV. About a tenth of charged sites have a potential that is centred away from the guest, and can be further off. VASP's r²SCAN, at the same structures, differed from 21 energies of solution by a mean of 0.04 eV (1.5%). A search twice as hard found a site over 0.1 eV lower for 16 of 81 charges, and ended that much higher for 3. Real films have rarer and deeper sites, and other defects, than a few small cells do, and their density may differ.", "film_alone": {"atoms_in_a_cell": {"Si": 40, "C": 44, "H": 60}, "density_g_per_cm3": 1.98, "r²SCAN_permittivity_at_Γ_as_a_median_of_three_cells": {"static": 5.76, "optical": 4.25}, "gap_at_Γ_eV": {"r²SCAN": 3.09, "r²SCAN+rVV10": 3.06, "PBEsol": 2.67, "HSE06": 3.7, "DD-PBE0": 4.37}}, "definitions": "An energy of solution is that of moving one atom from its own crystal (white (β) Sn, relaxed in each semilocal method on a dense mesh), or from the vacuum, to the lowest site found in a cell. Any electrons go to or from the middle of that method's gap. A real contact sets another Fermi level, and each eV higher adds the charge × 1 eV, so a negative energy needn't mean that the metal dissolves. A charge is the whole cell's, and needn't be the guest's oxidation state. Its images are corrected by Kumagai and Oba's scheme. Charges from 0 to +3 were tried. A learned potential relaxed over 100 starts in a cell, in its voids and its bonds, and at each charge r²SCAN relaxed the lowest few and some others. In cell 3 r²SCAN also started from low sites found there for Tl. The guest replaces no atom, so a slow reaction with the film could end lower. A charge has values only if r²SCAN leaves no loose electron, hole or spin in the film in at least half of the cells, though the film's own bonds may take up or give a pair of electrons. A level under 0 or over the gap lies in a band. Two of the film's atoms count as bonded up to 0.33 Å over their covalent radii's sum, unless both are Si, Ge, B or P and they share two or more N, O or C neighbours. A bond is listed as broken or made only if their distance also changes by over 0.5 Å, and a metal's contacts with metals, Si or Ge aren't listed.", "stablest_charge_at_mid-gap": {"r²SCAN": "0", "r²SCAN+rVV10": "0", "PBEsol": "0", "HSE06": "0", "DD-PBE0": "0"}, "its_mean_energy_of_solution_eV": {"from_its_crystal": {"r²SCAN": 1.79, "r²SCAN+rVV10": 1.65, "PBEsol": 1.71}, "from_the_free_atom": {"r²SCAN": -1.34, "r²SCAN+rVV10": -1.74, "PBEsol": -1.86, "HSE06": -1.12, "DD-PBE0": -1.12}}, "references'_moments_μB": {"the_free_atom": 2.0}, "mean_charge_levels_over_the_valence_edge_eV": {"r²SCAN": {"+2/+1": -0.1, "+1/0": 0.24}, "r²SCAN+rVV10": {"+2/+1": -0.11, "+1/0": 0.24}, "PBEsol": {"+2/+1": 0.01, "+1/0": 0.12}, "HSE06": {"+2/+1": 0.39, "+1/0": 0.57}, "DD-PBE0": {"+2/+1": 0.72, "+1/0": 0.89}}, "methods_agree_on": {"the_stablest_charge": true, "the_sign_from_its_crystal": true, "the_sign_from_the_free_atom": true}, "by_charge": {"0": {"mean_from_its_crystal_eV": {"r²SCAN": 1.79, "r²SCAN+rVV10": 1.65, "PBEsol": 1.71}, "mean_from_the_free_atom_eV": {"r²SCAN": -1.34, "r²SCAN+rVV10": -1.74, "PBEsol": -1.86, "HSE06": -1.12, "DD-PBE0": -1.12}, "r²SCAN_lowest_sites": {"cell 1": {"from_its_crystal_eV": 1.98, "film's_bonds_changed": {"broken": {"C–H": 1}}, "neighbours_Å": "H 1.76, H 2.09, C 2.35", "cell's_moment_μB": 0, "lowest_empty_level": {"over_the_film's_valence_edge_eV": 2.62, "share_on_the_guest": 0.35}, "atoms_within_3.6_Å_of_the_guest_xyz": "H -1.52 -0.58 0.69; H 0.22 -2.07 0.22; C 1.04 -0.35 2.08; Si 0.44 -2.10 1.79; H -1.78 -0.59 -2.19; H -2.59 1.32 -0.17; H 0.66 0.35 -2.94; H -1.90 0.78 2.27; H 2.72 1.02 -1.34; H 0.87 2.42 -1.95; Si 2.83 0.12 1.55; H 2.52 2.07 0.07; H 3.17 -0.75 0.41; H -1.16 2.34 1.99; C -1.31 1.56 2.74; Si 0.30 0.83 3.37; H 0.81 3.14 1.45; H 2.55 -2.42 -0.52"}, "cell 2": {"from_its_crystal_eV": 1.49, "film's_bonds_changed": {"broken": {"Si–Si": 1, "Si–C": 1}}, "neighbours_Å": "C 2.11, Si 2.50, Si 2.54, Si 2.56", "cell's_moment_μB": 0, "lowest_empty_level": {"over_the_film's_valence_edge_eV": 2.6, "share_on_the_guest": 0.17}, "atoms_within_3.6_Å_of_the_guest_xyz": "C -1.11 0.99 -1.49; Si -0.31 1.91 1.58; Si 0.75 -1.84 1.58; Si -2.06 -1.20 0.93; H 0.46 -2.51 -0.75; H -0.48 1.70 -2.01; H 2.21 0.79 -1.32; H 1.89 2.30 -0.57; Si -2.47 1.76 -0.38; H 2.81 0.61 1.17; C -0.97 -2.51 1.76; H 3.07 -0.47 -1.04; Si -1.96 0.00 -2.72; C 1.45 -0.85 2.94; C 2.61 1.79 -1.22; H 0.26 3.14 -1.37; C -1.51 3.06 0.62; Si 2.29 0.76 2.55; H 1.74 -2.86 1.14; C -0.11 -3.41 -0.99"}, "cell 3": {"from_its_crystal_eV": 1.91, "film's_bonds_changed": {"broken": {"Si–H": 1}}, "neighbours_Å": "H 1.78, H 2.07, Si 2.70", "cell's_moment_μB": 0, "highest_filled_level": {"over_the_film's_valence_edge_eV": 0.12, "share_on_the_guest": 0.32}, "atoms_within_3.6_Å_of_the_guest_xyz": "H 1.10 0.29 1.37; H 1.84 0.36 -0.88; H -1.00 -0.49 2.11; Si 0.53 -2.65 -0.01; H -2.34 1.51 0.61; H 1.08 2.84 -0.43; H -2.57 -1.88 -0.20; Si 2.88 1.46 -1.09; C -3.08 1.03 1.26; Si -2.19 0.21 2.71; H 1.91 -2.28 -1.93; H -1.83 -1.99 -2.32"}}}, "+1": {"mean_from_its_crystal_eV": {"r²SCAN": 3.1, "r²SCAN+rVV10": 2.93, "PBEsol": 2.92}, "mean_from_the_free_atom_eV": {"r²SCAN": -0.03, "r²SCAN+rVV10": -0.46, "PBEsol": -0.64, "HSE06": 0.17, "DD-PBE0": 0.17}, "r²SCAN_lowest_sites": {"cell 1": {"from_its_crystal_eV": 3.2, "charge_correction_in_that_eV": 0.26, "film's_bonds_changed": "none", "neighbours_Å": "H 2.04, H 2.11, H 2.26", "cell's_moment_μB": 1.0, "guest's_Hirshfeld_moment_μB": 0.62, "highest_filled_level": {"over_the_film's_valence_edge_eV": 0.22, "share_on_the_guest": 0.41}, "atoms_within_3.6_Å_of_the_guest_xyz": "H 1.02 0.64 1.65; H 1.08 0.00 -1.81; H 1.24 1.84 -0.40; H -1.03 -0.03 2.36; H -2.37 -1.27 0.03; H -1.09 1.42 -2.09; H 0.77 -2.29 1.33; H 2.77 -0.39 0.26; H -1.70 2.44 -0.31; H -2.95 1.23 -0.09; H -1.61 -1.70 2.29; C -1.11 -0.96 2.93; Si 1.14 0.96 -3.01; Si 2.40 0.49 2.37; H 0.53 3.01 1.52; H 2.91 -1.43 -1.15; C -0.56 1.70 -3.00; H 0.84 -2.06 -2.71; C 3.32 -0.60 1.18"}, "cell 2": {"from_its_crystal_eV": 2.87, "charge_correction_in_that_eV": 0.25, "film's_bonds_changed": {"broken": {"Si–C": 1}}, "neighbours_Å": "C 2.17, Si 2.69, Si 3.06", "cell's_moment_μB": 1.0, "guest's_Hirshfeld_moment_μB": 0.28, "atoms_within_3.6_Å_of_the_guest_xyz": "C -0.19 -0.30 -2.13; H -1.78 1.18 -0.86; H 1.40 -1.79 -0.52; H -2.28 -1.05 0.07; H 1.28 -0.95 2.07; Si 2.57 0.55 0.61; H -1.24 -0.51 -2.34; H -0.62 -2.48 0.89; H 0.14 2.46 1.25; H 0.41 -1.13 -2.50; H -0.14 2.69 -0.79; Si -2.01 0.11 2.30; Si 0.31 1.33 -2.91; C 0.40 2.80 -1.73; C -0.43 0.74 3.29; C 2.07 -2.64 -0.64; Si 0.72 2.11 2.60; Si -1.44 -2.33 2.15; Si -2.68 2.24 -0.29; C 3.01 1.67 -0.85; Si 0.67 -0.80 3.42; C -3.32 -1.35 -0.05"}, "cell 3": {"from_its_crystal_eV": 3.22, "charge_correction_in_that_eV": 0.27, "film's_bonds_changed": "none", "neighbours_Å": "H 2.00, H 2.10", "cell's_moment_μB": 1.0, "guest's_Hirshfeld_moment_μB": 0.69, "lowest_empty_level": {"over_the_film's_valence_edge_eV": 1.04, "share_on_the_guest": 0.43}, "atoms_within_3.6_Å_of_the_guest_xyz": "H 0.09 -1.38 1.44; H 1.81 0.44 0.98; H -1.71 -2.04 -0.69; H 0.42 -2.20 -1.87; H 0.19 2.42 -1.69; H -1.97 1.06 2.00; H 1.97 -2.37 -0.39; H -0.31 3.08 -0.17; H 2.29 1.36 -1.84; H 1.15 2.83 1.19; Si 0.63 -2.87 1.53; Si 2.95 1.44 0.56; H -2.49 -1.97 1.38; C 0.00 3.37 -1.19"}}}, "+2": {"mean_from_its_crystal_eV": {"r²SCAN": 4.75, "r²SCAN+rVV10": 4.57, "PBEsol": 4.25}, "mean_from_the_free_atom_eV": {"r²SCAN+rVV10": 1.18, "PBEsol": 0.68, "HSE06": 1.63, "DD-PBE0": 1.63}, "r²SCAN_lowest_sites": {"cell 1": {"from_its_crystal_eV": 4.56, "charge_correction_in_that_eV": 1.03, "film's_bonds_changed": "none", "neighbours_Å": "C 2.37, C 2.47, C 2.63", "cell's_moment_μB": 0}, "cell 2": {"charge_correction_in_that_eV": 0.99, "film's_bonds_changed": {"broken": {"Si–C": 1}, "made": {"Si–H": 1}}, "neighbours_Å": "H 2.06, H 2.07, C 2.27, H 2.27", "cell's_moment_μB": 0, "atoms_within_3.6_Å_of_the_guest_xyz": "H -0.61 1.86 -0.66; H 1.19 1.29 1.10; C 1.48 0.54 -1.63; H 1.30 -1.82 -0.38; H -0.69 -2.05 -1.53; H -0.43 -1.15 2.46; C 1.48 -2.26 0.62; Si 0.38 2.07 -1.83; H -2.38 1.38 1.19; Si -0.07 -2.43 1.83; H -2.26 -1.88 0.81; C -0.65 -1.59 -2.53; Si 1.01 -0.76 -2.90; H 0.53 0.12 3.19; H -1.57 -1.02 -2.67; Si 2.69 1.42 1.32; C -1.83 -2.77 1.28"}, "cell 3": {"from_its_crystal_eV": 4.79, "charge_correction_in_that_eV": 1.05, "film's_bonds_changed": "none", "neighbours_Å": "H 2.10, H 2.15, C 2.45", "cell's_moment_μB": 0, "lowest_empty_level": {"over_the_film's_valence_edge_eV": 0.55, "share_on_the_guest": 0.35}, "atoms_within_3.6_Å_of_the_guest_xyz": "H 0.57 0.68 -1.91; H -1.20 -1.07 -1.43; C 2.15 -1.12 0.30; H -2.09 -0.26 1.28; H 0.05 -0.51 2.44; C -0.42 -2.77 0.52; H 1.34 1.69 1.99; Si 1.15 -2.32 1.45; Si -0.79 -2.57 -1.29; H -1.32 -2.51 1.08; Si 3.08 0.57 0.45; C 0.70 -1.27 2.93; Si 1.63 1.76 -2.26; C 2.34 1.25 2.05; Si 2.30 -2.10 -1.29; H -3.22 1.03 -0.89; H -0.23 3.10 -1.61; C 0.79 -2.62 -2.27"}}}}, "charges_with_no_value": {"+3": "In r²SCAN a hole lies in the film, or in a new bond between its anions, in most or all of the cells."}, "doubts": ["Some of these results are doubtful; see the notes after them."], "notes_on_the_results": {"doubts": ["No lower charge than the stablest was tried."]}, "run_times": ["the guest's starting places, by geometry alone, 3 runs: 23 to 59 s each on 4 vCPUs (Intel Xeon).", "relaxations with a learned potential, and not DFT, 24 runs (145 atoms): 4 to 31 s each on one shared H100.", "relaxations at each charge, in r²SCAN at the searches' cutoff, in our DFT code, 3 runs (145 atoms): 1,674 to 2,524 s each on 8 vCPUs (Intel Xeon).", "single points in r²SCAN, then r²SCAN+rVV10, then PBEsol, with the search for lower states, in our DFT code, 12 runs (144 to 145 atoms): 31 to 212 s each on 8 vCPUs (AMD EPYC, AMD EPYC 9755, Intel Xeon).", "single points in HSE06, then DD-PBE0, with the search for lower states, in our DFT code, 3 runs (144 atoms): 13 to 19 s each on one H200.", "relaxations of the film with the guest taken out, in r²SCAN at the searches' cutoff, in our DFT code, 3 runs (144 atoms): 172 to 332 s each on 4 vCPUs (AMD EPYC, AMD EPYC 9755).", "single points in HSE06, then DD-PBE0, with the search for lower states, in our DFT code, 9 runs (145 atoms): 14 to 43 s each on one H100.", "relaxations at each charge, in r²SCAN at the searches' cutoff, in our DFT code, 3 runs (145 atoms): 96 to 276 s each on 4 vCPUs (AMD EPYC 9755).", "the free atom in r²SCAN, in our DFT code (1 atoms): 185 s on 8 vCPUs (AMD EPYC).", "the free atom in r²SCAN+rVV10, in our DFT code (1 atoms): 380 s on 8 vCPUs (AMD EPYC).", "the free atom in PBEsol, in our DFT code (1 atoms): 100 s on 8 vCPUs (AMD EPYC).", "the free atom in HSE06, in our DFT code (1 atoms): 107 s on 8 vCPUs (AMD EPYC).", "the free atom in DD-PBE0, in our DFT code (1 atoms): 136 s on 8 vCPUs (AMD EPYC).", "the guest's own crystal, relaxed in r²SCAN, in our DFT code (4 atoms): 27 s on 8 vCPUs (AMD EPYC).", "the guest's own crystal, relaxed in r²SCAN+rVV10, in our DFT code (4 atoms): 42 s on 8 vCPUs (AMD EPYC).", "the guest's own crystal, relaxed in PBEsol, in our DFT code (4 atoms): 17 s on 8 vCPUs (AMD EPYC)."]}